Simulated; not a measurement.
{"formula": "RaSrAm2O6", "space_group": "P2_1/m", "property": "relaxed structure and formation energy", "method": {"name": "r²SCAN", "program": "dft", "known_error": "On compounds of Pa to Cm in our tests, with or without rVV10, it missed over 50 measured formation enthalpies by 0.07 to 0.08 eV per atom and 147 volumes by 2.2% on average."}, "notes": ["DFT took every step of the relaxation. No distortion of lower symmetry was looked for, except any that an order of spins or orbitals brings, so the crystal may be unstable against one.", "The values with spin–orbit coupling rest on a further run, with no atom moved and the spins started along c. All the others leave it out. With Pa to Cm we haven't tested the coupling's effect on the formation energy against measurement, and it can differ much between functionals and between programs.", "The hull is built from a list of measured and predicted phases of these elements, in the same method. Most of those were relaxed by a learned potential and then loosely by DFT, which in a few left the potential's cell as it was.", "In our tests the cohesive energies of Th to Cm missed by up to 1 eV per atom.", "The density takes Am's mass number as 243.", "A label such as Am1 counts that element's sites, in the structure's order.", "Nearly all the compounds of Am and Ra from which the hull is built are copies of like elements' compounds, so a missing competing phase is likelier than usual.", "A partly filled 5f shell has several states in r²SCAN, and a calculation can end in one that is up to 0.1 eV per atom above the lowest, with another gap and another ranking of the magnetic orders. In our tests against measurement, r²SCAN bound trivalent americium too weakly, by about 0.8 eV for each Am atom, and tetravalent by 0.4. So it can make americium divalent where it really isn't.", "The moments on americium are the spins alone, without the orbital moment, which opposes the spin and is usually as large or larger. The real moments on americium, and their order, may be quite different, or they may vanish.", "Radium and americium have no stable isotopes, so this crystal is radioactive.", "r²SCAN can choose the wrong magnetic order, or give one to a crystal that really has none."], "values": {"formation_energy_eV_per_atom": -3.026, "energy_above_hull_meV_per_atom": 30, "cohesive_energy_eV_per_atom": 5.51, "band_gap_eV": 0.65, "gap_is_direct": false, "least_direct_gap_eV": 0.83, "density_g_per_cm3": 9.02, "volume_Å3_per_atom": 16.49, "magnetic_order": "antiferromagnetic", "kind_of_order_is_decided_in_this_method": true, "net_moment_μB_per_formula_unit": 0.0, "formation_energy_with_spin_orbit_eV_per_atom": -3.108, "band_gap_with_spin_orbit_eV": 0.63, "dimensions_of_bonding": 3, "is_polar": false, "nearest_neighbours_Å": {"Am–O": 2.16, "Sr–O": 2.57, "Ra–O": 2.79}, "neighbours": {"Ra": "9 O at 2.79 to 3.18 Å [1 more O at 3.44 Å]", "Sr": "8 O (4 at 2.57 to 2.62 and 4 at 3.02 to 3.13 Å) [2 more O at 3.50 Å]", "Am1 and Am2": "6 O at 2.16 to 2.32 Å [AmO₆ octahedron, angles 87 to 93°]", "O1": "2 Am at 2.21 Å (155° apart), 1 Sr at 2.62 Å and 1 Ra at 2.80 Å", "O2": "2 Am at 2.22 Å (151° apart), 1 Sr at 2.57 Å and 2 Ra at 3.12 and 3.18 Å", "O3": "2 Am at 2.16 and 2.27 Å (163° apart), 2 Ra at 2.79 and 3.00 Å and 1 Sr at 3.02 Å", "O4": "2 Am at 2.19 and 2.32 Å (151° apart), 2 Sr at 2.61 and 3.13 Å and 1 Ra at 2.97 Å"}, "shortest_distances_of_other_pairs_Å": {"Sr–Am": 3.63, "Ra–Am": 3.68}, "lowest_mixture_of_other_formulas": [{"formula": "RaAmO3", "space_group": "R-3c", "share_of_atoms": 0.5, "formation_energy_eV_per_atom": -3.024, "structure_is_by_analogy": true}, {"formula": "Sr2AmO4", "space_group": "Pbam", "share_of_atoms": 0.35, "formation_energy_eV_per_atom": -3.084, "structure_is_by_analogy": true}, {"formula": "AmO2", "space_group": "Fm-3m", "share_of_atoms": 0.15, "formation_energy_eV_per_atom": -3.092}], "energy_above_that_mixture_meV_per_atom": 30}, "structure": {"cell": {"a": 6.169, "b": 8.624, "c": 6.2, "beta": 89.76}, "sites": [["Ra", "2e", 0.0045, 0.25, 0.5188], ["Sr", "2e", 0.4966, 0.25, 0.0293], ["Am", "2a", 0, 0, 0], ["Am", "2d", 0.5, 0, 0.5], ["O", "2e", 0.5572, 0.25, 0.4467], ["O", "2e", 0.9122, 0.25, 1.0145], ["O", "4f", 0.2269, 0.0229, 0.286], ["O", "4f", 0.2808, 0.0514, 0.796]], "relaxed_in": "r²SCAN", "before_relaxation": {"source": "a guess, made by putting other elements into another crystal's structure, with its cell estimated from like compounds, by learned potentials and a fit to DFT's volumes", "space_group": "P2_1/m", "cell": {"a": 6.145, "b": 8.744, "c": 6.224, "beta": 90.12}, "sites": [["Ra", "2e", 0.0079, 0.25, 0.5318], ["Sr", "2e", 0.4906, 0.25, 0.0378], ["Am", "2a", 0, 0, 0], ["Am", "2d", 0.5, 0, 0.5], ["O", "2e", 0.5803, 0.25, 0.4522], ["O", "2e", 0.8992, 0.25, 0.9869], ["O", "4f", 0.21, 0.0424, 0.2895], ["O", "4f", 0.2945, 0.0547, 0.7945]]}}, "notes_on_the_results": {"notes": ["Through its 9 O, Ra shares faces with 2 Am, edges with 2 Ra, 3 Sr and 6 Am, and corners with 2 Ra and 5 Sr. Through its 8 O, Sr shares faces with 2 Am, edges with 3 Ra, 2 Sr and 4 Am, and corners with 5 Ra and 2 Am. Through its 6 O, Am1 shares faces with 2 Ra, edges with 2 Ra and 4 Sr, and corners with 6 Am (Am–O–Am 151 to 163°). Through its 6 O, Am2 shares faces with 2 Sr, edges with 4 Ra, and corners with 2 Sr and 6 Am (Am–O–Am 151 to 163°).", "The formation energy is relative to bcc Ra, fcc Sr (ferromagnetic in r²SCAN, unlike the real metal; the moments lower that metal by about 8 meV per Sr atom), distorted double hcp Am (antiferromagnetic in r²SCAN, unlike the real metal) and O₂ molecules.", "Another structure of this formula, one built by analogy with a form of BaSrCe₂O₆, in space group Cmmm, lies 37 meV per atom above the crystal.", "The relaxed crystal is itself among the listed phases, one built by analogy with a form of BaSrCe₂O₆.", "The band gap is indirect, from the zone-boundary point k = (0.5, 0, 0.5) to the zone-boundary point k = (0, 0.5, 0). The least direct gap lies at the zone-boundary point k = (0, 0.5, 0). r²SCAN puts the filled 5f levels of americium too high and the empty ones too low, so the real gap may be much wider than r²SCAN's, as it was by 1.5 to 2 eV in our tests of three dioxides. Here k is in the reciprocal axes of the conventional cell."]}, "run_times": {"relaxation_and_ground_state": ["r²SCAN single point, 4 runs (20 atoms, spin-polarised): from 81 s (32 k-points, light settings) to 2.5 min (36 k-points) on 4 vCPUs (Intel Xeon), summing to 7.2 min.", "r²SCAN single point, 28 runs (spin-polarised): from 10 s (20 atoms, 36 k-points, light settings) to 7.2 min (40 atoms, 18 k-points, light settings) on 16 vCPUs, summing to 36 min.", "r²SCAN relaxation, 2 runs (20 atoms, 60 k-points, spin-polarised): 5.2 min (15 steps) and 13 min (12 steps) on 16 vCPUs.", "r²SCAN single point with band energies, 3 runs (20 atoms, spin-polarised): from 49 s (36 k-points, bands at 15 k-points) to 2.6 min (108 k-points, bands at 225 k-points) on 16 vCPUs (Intel Xeon), summing to 4.9 min.", "r²SCAN+SOC single point with band energies (20 atoms, 36 k-points, bands at 15 k-points): 2.5 min on 16 vCPUs (AMD EPYC).", "Together these used 17 vCPU-hours."]}}